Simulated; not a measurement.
{"formula": "Y2Ti4O11", "space_group": "C2/c", "property": "spin–orbit splittings at the band edges", "method": {"name": "r²SCAN with spin–orbit coupling", "program": "dft", "known_error": "In our tests on 11 semiconductors with no atom heavier than tellurium, r²SCAN's split-off energies were typically 5% under the measured ones (in Carrier and Wei, arXiv:cond-mat/0403409), while its gaps are usually too narrow, and its spin splittings have had only one test against measurement (Sakano et al., arXiv:1205.3005)."}, "notes": ["The bands, and so the gap, were made self-consistent with spin–orbit coupling, with no atom moved.", "The crystal has an inversion, which with time reversal keeps every level twofold, so no band's spins are split.", "Coordinates of k are in the reciprocal axes of the conventional cell.", "The remaining notes are on the crystal's structure and ground state.", "In a wide-gap oxide of Ti, V, Nb, Ta, Mo or W, the gap in r²SCAN is typically 0 to 15% below the measured edge of absorption, by our tests."], "values": {"r²SCAN_gap_without_the_coupling_eV": 3.65, "r²SCAN_gap_with_the_coupling_eV": 3.65, "valence_top_at": "zone-boundary point k = (1, 0, 0)", "conduction_bottom_at": "zone-boundary point k = (1, 0, 0)", "valence_spin_splitting_meV": 0, "valence_spin_splitting_coefficient_α_eV_Å": 0, "conduction_spin_splitting_meV": 0, "conduction_spin_splitting_coefficient_α_eV_Å": 0}, "structure": {"cell": {"a": 13.288, "b": 5.041, "c": 12.508, "beta": 109}, "sites": [["Y", "8f", 0.197, 0.0093, 0.095], ["Ti", "8f", 0.0308, 0.4486, 0.9027], ["Ti", "8f", 0.1134, 0.0583, 0.3104], ["O", "4e", 0, 0.3473, 0.25], ["O", "8f", 0.0467, 0.1384, 0.6664], ["O", "8f", 0.0698, 0.3452, 0.0568], ["O", "8f", 0.1398, 0.2682, 0.4442], ["O", "8f", 0.1621, 0.2381, 0.9018], ["O", "8f", 0.2223, 0.1817, 0.2762]], "relaxed_in": "r²SCAN", "starting_structure": "a guess, made by putting other elements into another crystal's structure, and relaxing or resizing it with learned potentials"}, "ground_state": {"method": "r²SCAN", "program": "dft", "energy_above_hull_meV_per_atom": 3, "magnetic_order": "none"}, "notes_on_the_results": {"notes": ["Without the coupling, neither edge is a threefold level that lies clear of the other bands, so no split-off energy is given."]}, "run_times": {"this_property": ["r²SCAN+SOC single point with band energies (34 atoms, 30 k-points, with a search for the band edges over many further k-points): 30 s on 16 vCPUs (AMD EPYC)."]}}